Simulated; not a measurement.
{"formula": "Na3Sc3RhO8", "space_group": "R-3m", "property": "band gap", "method": {"name": "HSE06, without phonons or spin–orbit coupling", "program": "dft", "known_error": "In our one test on a magnet of a 4d or 5d metal HSE06's gap was about 2 eV wider than the measured one, and in 44 magnetic insulators of 3d metals it missed by 0.7 eV on average."}, "notes": ["Whether the gap is direct is judged in the zone of the magnetic cell, which is twice as large as the crystal's primitive cell and folds its bands.", "An atomic sphere holds only a third to three quarters of a 4d or 5d ion's spin.", "The remaining notes are on the crystal's structure and ground state.", "r²SCAN can choose the wrong magnetic order, or give one to a crystal that really has none."], "caution": "Some of these results are doubtful; see the notes after them.", "structure": {"cell": {"a": 6.235, "c": 16.273}, "sites": [["Na", "9d", 0.5, 0, 0.5], ["Sc", "9e", 0.5, 0, 0], ["Rh", "3a", 0, 0, 0], ["O", "6c", 0, 0, 0.2664], ["O", "18h", 0.1598, 0.8402, 0.066]], "relaxed_in": "r²SCAN", "starting_structure": "a calculated one from the Alexandria database"}, "values": {"band_gap_eV": 1.72, "gap_type": "direct", "least_direct_gap_eV": 1.72, "sizes_of_the_largest_moments_within_atomic_spheres_μB": {"Rh": 0.62}}, "ground_state": {"method": "r²SCAN", "program": "dft", "energy_above_hull_meV_per_atom": 29, "band_gap_eV": 0.19, "magnetic_order": "antiferromagnetic", "kind_of_order_is_decided_in_this_method": false}, "notes_on_the_results": {"notes": ["HSE06 can hold up moments and open a false gap in a compound of a 4d or 5d metal that is really a metal, as many ruthenates and molybdates are.", "The remaining notes are on the crystal's structure and ground state.", "The magnetic order is undecided, since the lowest states are too close to rank with confidence.", "In its magnetic order, a distortion strains the crystal by up to 0.6% and shifts atoms by up to 0.03 Å, which is averaged out in the structure that is given.", "The ground state leaves out spin–orbit coupling, which is strong on Rh, and can change or remove the moments, and with them the order and any gap."]}, "run_times": {"this_property": ["HSE06 single point with band energies, 2 runs (30 atoms, 24 k-points, spin-polarised): 2.4 min (bands at 5 k-points) and 3.1 min (bands at 6 k-points) on 16 vCPUs (Intel Xeon)."]}}